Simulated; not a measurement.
{"formula": "C20H14F4O4", "space_group": "P-1", "property": "spin–orbit splittings at the band edges", "method": {"name": "r²SCAN with spin–orbit coupling", "program": "dft", "known_error": "In our tests on 11 semiconductors with no atom heavier than tellurium, r²SCAN's split-off energies were typically 5% under the measured ones (in Carrier and Wei, arXiv:cond-mat/0403409), while its gaps are usually too narrow, and its spin splittings have had only one test against measurement (Sakano et al., arXiv:1205.3005)."}, "notes": ["The bands, and so the gap, were made self-consistent with spin–orbit coupling, with no atom moved.", "The crystal has an inversion, which with time reversal keeps every level twofold, so no band's spins are split.", "Coordinates of k are in the reciprocal axes of the conventional cell.", "The remaining notes are on the crystal's structure and ground state.", "In a crystal of molecules, the gap in r²SCAN+rVV10 was typically 35 to 45% narrower than by G₀W₀ in our tests."], "structure": {"cell": {"a": 3.679, "b": 9.643, "c": 12.06, "alpha": 72.04, "beta": 80.74, "gamma": 80.54}, "sites": [["C", "2i", -0.0053, 0.481, 0.0629], ["C", "2i", 0.0346, 0.7575, 0.2448], ["C", "2i", 0.0564, 0.1948, 0.5389], ["C", "2i", 0.1323, 0.6727, 0.4508], ["C", "2i", 0.1517, 0.1101, 0.7402], ["C", "2i", 0.1586, 0.3557, 0.1326], ["C", "2i", 0.1734, 0.6535, 0.3401], ["C", "2i", 0.1988, 0.0848, 0.6311], ["C", "2i", 0.2878, 0.9984, 0.8468], ["C", "2i", 0.3716, 0.2338, 0.0928], ["H", "2i", 0.0778, 0.7375, 0.1598], ["H", "2i", 0.0558, 0.9613, 0.913], ["H", "2i", 0.1598, 0.4397, 0.8948], ["H", "2i", 0.1333, 0.3399, 0.2263], ["H", "2i", 0.2442, 0.5906, 0.5247], ["H", "2i", 0.3423, 0.9831, 0.6176], ["H", "2i", 0.4599, 0.0464, 0.8876], ["O", "2i", 0.4266, 0.2237, 0.9931], ["O", "2i", 0.4966, 0.8735, 0.816], ["F", "2i", 0.1013, 0.1719, 0.4323], ["F", "2i", 0.3594, 0.526, 0.325]], "relaxed_in": "r²SCAN+rVV10", "starting_structure": "a measured one from the Crystallography Open Database"}, "values": {"r²SCAN_gap_without_the_coupling_eV": 2.19, "r²SCAN_gap_with_the_coupling_eV": 2.19, "valence_top_at": "zone-boundary point k = (0, 0.5, 0.5)", "conduction_bottom_at": "zone-boundary point k = (0, 0, 0.5)", "valence_spin_splitting_meV": 0, "valence_spin_splitting_coefficient_α_eV_Å": 0, "conduction_spin_splitting_meV": 0, "conduction_spin_splitting_coefficient_α_eV_Å": 0}, "ground_state": {"method": "r²SCAN+rVV10", "program": "dft", "energy_above_hull_meV_per_atom": 296, "magnetic_order": "none"}, "notes_on_the_results": {"notes": ["Without the coupling, neither edge is a threefold level that lies clear of the other bands, so no split-off energy is given.", "The remaining notes are on the crystal's structure and ground state.", "Its volume ends 6% smaller than in the measured structure from which it began. The calculation leaves out thermal and zero-point expansion."]}, "run_times": {"this_property": ["r²SCAN single point, 2 runs (42 atoms): 9 s (30 k-points) and 29 s (120 k-points) on 16 vCPUs (Intel Xeon).", "r²SCAN single point with band energies, 2 runs (42 atoms, 30 k-points): 19 s (bands at 36 k-points) and 33 s (bands at 106 k-points) on 16 vCPUs (Intel Xeon).", "r²SCAN+SOC single point with band energies (42 atoms, 30 k-points, with a search for the band edges over many further k-points): 33 s on 16 vCPUs (Intel Xeon).", "Together these used 33 vCPU-minutes."]}}